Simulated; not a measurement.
{"formula": "CoS", "space_group": "C2/m", "property": "lattice thermal conductivity", "of": {"temperature_K": 600}, "method": {"name": "the phonons' Boltzmann equation with three-phonon, four-phonon and isotope scattering but none by electrons or spins, and wave-like tunnelling between branches, on forces from r²SCAN+rVV10", "program": "The DFT code, phono3py 4.13 and FourPhonon 1.3, with our own scripts for the force constants", "known_error": "In our tests near 300 K, some in PBEsol, crystals that were too anharmonic for this method or had imaginary modes came out at 0.3 to 4 times the measured value."}, "notes": ["The supercells' electrons are smeared by 0.2 eV, which weakens any anomaly that comes from the Fermi surface.", "Wavevectors q are in the reciprocal axes of the conventional cell.", "The remaining notes are on the crystal's structure and ground state.", "Without a U, r²SCAN+rVV10 can turn an insulating sulfide or selenide with moments into a metal, as r²SCAN did GaV₄S₈ in our tests, though most such metals had no gap in HSE06 either.", "r²SCAN+rVV10 can give a metal moments that are too large, or that the real one lacks, and can choose the wrong order."], "caution": "Some of these results are doubtful; see the notes after them.", "structure": {"cell": {"a": 6.372, "b": 3.527, "c": 6.287, "beta": 110.2}, "sites": [["Co", "4i", 0.1185, 0, 0.3716], ["S", "4i", 0.246, 0, 0.7457]], "relaxed_in": "r²SCAN+rVV10", "starting_structure": "a calculated one from the Alexandria database"}, "values": {"conductivity_W_per_m_K": null}, "ground_state": {"method": "r²SCAN+rVV10", "program": "dft", "energy_above_hull_meV_per_atom": 145, "magnetic_order": "antiferromagnetic"}, "notes_on_the_results": {"notes": ["The conductivity isn't settled, since in displacements as large as thermal motion's at 600 K the cubic forces are 33.0% of the harmonic ones, and we trust force constants of the lattice at rest only up to 30%. Its phonons' widths are on average 4.3% of their frequencies. The fitted force constants give no imaginary phonon.", "The solution itself came to 3.51 W/(m K), as a mean over directions. That and the figures below may be far off, and count as no values. In our tests, crystals that were too anharmonic mostly came out at 0.4 to 0.9 times their measured conductivities, but CuI at 4 times. The force constants were fitted to the forces in 128 randomly displaced supercells, without the long-range forces of Born charges, which need a gap.", "By direction, the solution came to 3.88 W/(m K) along a, 5.80 along b and 1.31 along c, and its principal values are 0.85, 3.89 and 5.80. The lowest lies 3° from the normal to a and b. Across weak bonds the value is the least sure: in three layered crystals, other random supercells moved it by 11 to 24%, and the ratio of the best direction to the worst by up to 37%.", "The forces are those of the antiferromagnetic state that was calculated, at 0 K. Heat that the spins carry is left out, and so is their scattering of phonons. That scattering would lower the lattice's part, above all where the spins are disordered. In r²SCAN+rVV10 the crystal has no gap, or one of under 0.1 eV. Heat that electrons carry, which is most of a good metal's, is left out, and so is their scattering of phonons. In our test, InAs, InSb and black phosphorus, whose calculated gaps are under 0.1 eV, came within 13% of their measured conductivities. Cu, TiC and θ-TaN came within 15% of the lattice's part in published calculations that have that scattering, but W was 4 times as high. Al was about 2 to 3.5 times as high as published even without it. TiN, HfN, TaC and NbC, which were checked for their high values, were 4 to 9 times as high as published lattice parts.", "The heat capacity is 2.42 MJ/(m³ K). In displacements as large as classical thermal motion's, the cubic forces are 33% of the harmonic ones. The strongest bonds set that figure, which says little of a loosely held atom. Over all the modes, most of which carry little heat, the phonons' widths are on average 4.3% of their frequencies. Four-phonon collisions make 12% of the scattering of those that carry the heat.", "Half of the heat is carried by phonons below 58 cm⁻¹, and nine tenths below 120, in a spectrum that reaches 368. Half is carried by free paths of over 14 nm, in modes that hold 2.0% of the heat capacity. Half is carried by phonons that are faster than 2.7 km/s, and half by those that live longer than 4.2 ps. These medians follow whichever modes still carry the heat, so more scattering can raise them. Those figures are of the mean over directions. In the worst one, half of the heat is carried by modes that hold 0.11% of the heat capacity, and the carriers' velocities have a median component that way of 1.8 km/s, and their lifetimes a median of 15 ps. In the best, those are 1.2%, 2.4 km/s and 3.9 ps.", "By frequency, in steps of 20 cm⁻¹ from zero, the shares of the heat are 6, 28, 20, 15, 12, 9, 3 and 2%, with 5% above 160. By branch, counted from the lowest at each wavevector, the first 6 carry 18, 36, 40, 1, 2 and 1%, and the other 6 together 2%.", "These are the 8 modes with the largest shares of the heat on this mesh of 3,366 wavevectors, each with its number of equivalent wavevectors, its frequency, speed and lifetime, and their joint share: branch 3 at q = (0, 1/17, 1/11), ×4, 30 cm⁻¹, 4.8 km/s, 29 ps, 2.6%; branch 3 at q = (0, 1/17, 0), ×2, 29 cm⁻¹, 5.1 km/s, 31 ps, 1.9%; branch 3 at q = (0, 0, 1/11), ×2, 16 cm⁻¹, 3.1 km/s, 66 ps, 1.3%; branch 3 at q = (1/9, 1/17, 0), ×4, 35 cm⁻¹, 4.5 km/s, 16 ps, 1.3%; branch 3 at q = (1/9, 1/17, −1/11), ×4, 36 cm⁻¹, 4.5 km/s, 15 ps, 1.2%; branch 3 at q = (1/9, 0, −1/11), ×2, 25 cm⁻¹, 4.1 km/s, 28 ps, 1.1%; branch 3 at q = (1/9, 0, 0), ×2, 23 cm⁻¹, 4.1 km/s, 22 ps, 0.9%; branch 3 at q = (1/9, 1/17, 1/11), ×4, 36 cm⁻¹, 4.3 km/s, 14 ps, 0.8%. The modes nearest Γ also stand for the longer waves that the mesh misses, so their shares, and those of the lowest frequencies, depend on the mesh.", "It would be 18% higher without four-phonon scattering, the same with one isotope of each element, and 12% lower by relaxation times, which treat every collision as resisting the flow. Tunnelling between modes gives 3% of it, or 0.11 W/(m K), which is left out of the shares of the heat above. Our own correction for the longest sound waves, which phono3py's mesh samples poorly, gives 6% of the conductivity. In grains of 100 nm, whose walls scatter every phonon, it is 2.87 W/(m K), or 82% as much. That includes 0.11 W/(m K) of tunnelling, which was calculated again with the walls' scattering added to the modes' widths. Of the heat in those grains, tunnelling aside, half is carried below 63 cm⁻¹ and nine tenths below 126, and the lowest three branches carry 93%. With tunnelling, the conductivity within such a grain is 3.29 W/(m K) along a, 4.71 along b and 0.97 along c. Tunnelling isn't calculated again for the mean values without four-phonon scattering and with one isotope of each element, but is held at 0.11 W/(m K).", "By the fitted force constants, the lowest optical mode at Γ is 128 cm⁻¹, moving the atoms mostly along b, with 69% of its kinetic energy on Co and 31% on S; and the lowest mode of the waves that double the cell, at q = (0, 0, 1/2), is 20 cm⁻¹, moving the atoms mostly along a, with 66% of its kinetic energy on Co and 34% on S. Under 40 cm⁻¹ the fit can be off by tens of cm⁻¹, and can hide a weak instability. A mode can be low because its atoms are heavy, so these shares needn't show which atom is held most loosely.", "At 600 K its phonons are strongly damped. Heat then also shifts their frequencies, which is left out, and can change the value by a third or more.", "A separate calculation of its harmonic spectrum, by frozen waves, found no imaginary mode at its own wavevectors.", "The remaining notes are on the crystal's structure and ground state.", "The crystal's relaxation began in space group R-3m with 4 atoms in the primitive cell, and didn't keep that symmetry.", "The crystal lies 145 meV per atom above another structure of this formula, one from our own calculations in space group F-43m."]}, "run_times": {"this_property": ["Drawing of randomly displaced supercells: 1 s on 4 vCPUs (AMD EPYC).", "r²SCAN+rVV10 single point, 144 runs (spin-polarised): from 18 s (24 atoms, 42 k-points) to 3.6 min (40 atoms, 32 k-points) on 16 vCPUs, summing to 3.6 h.", "phono3py and FourPhonon, phonon Boltzmann transport with three-phonon scattering and randomly sampled four-phonon processes, after a fit of force constants to given forces (4 atoms, 3,366 three-phonon q-points): 5.2 min on 16 vCPUs (Intel Xeon).", "Together these used 59 vCPU-hours."]}}